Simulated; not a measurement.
{"formula": "Cs2AuH", "space_group": "Cmcm", "property": "spin–orbit splittings at the band edges", "method": {"name": "r²SCAN with spin–orbit coupling", "program": "dft", "known_error": "In our tests on 11 semiconductors with no atom heavier than tellurium, r²SCAN's split-off energies were typically 5% under the measured ones (in Carrier and Wei, arXiv:cond-mat/0403409), while its gaps are usually too narrow, and its spin splittings have had only one test against measurement (Sakano et al., arXiv:1205.3005)."}, "notes": ["The bands, and so the gap, were made self-consistent with spin–orbit coupling, with no atom moved.", "The crystal has an inversion, which with time reversal keeps every level twofold, so no band's spins are split.", "Coordinates of k are in the reciprocal axes of the conventional cell."], "caution": "The crystal's structure or ground state is in some doubt; see the notes after the results.", "values": {"r²SCAN_gap_without_the_coupling_eV": 0.56, "r²SCAN_gap_with_the_coupling_eV": 0.58, "valence_top_at": "near k = (0.5, 0, 0)", "conduction_bottom_at": "near k = (0.48, 1, 0)", "valence_spin_splitting_meV": 0, "valence_spin_splitting_coefficient_α_eV_Å": 0, "conduction_spin_splitting_meV": 0, "conduction_spin_splitting_coefficient_α_eV_Å": 0}, "structure": {"cell": {"a": 4.774, "b": 25.404, "c": 4.745}, "sites": [["Cs", "4c", 0, 0.0729, 0.25], ["Cs", "4c", 0, 0.3131, 0.25], ["Au", "4c", 0, 0.4668, 0.25], ["H", "4c", 0, 0.1932, 0.25]], "relaxed_in": "r²SCAN+rVV10", "starting_structure": "a calculated one from the Alexandria database"}, "ground_state": {"method": "r²SCAN+rVV10", "program": "dft", "energy_above_hull_meV_per_atom": 27, "magnetic_order": "none"}, "notes_on_the_results": {"notes": ["Without the coupling, neither edge is a threefold level that lies clear of the other bands, so no split-off energy is given.", "The remaining notes are on the crystal's structure and ground state.", "At its size, the gap in r²SCAN+rVV10 is typically 20 to 40% too narrow, by our tests, and can be under half the real one."]}, "run_times": {"this_property": ["r²SCAN single point, 2 runs (8 atoms): 4 s (30 k-points) and 7 s (128 k-points) on 4 vCPUs (AMD EPYC).", "r²SCAN single point with band energies (8 atoms, 80 k-points, bands at 131 k-points): 12 s on 16 vCPUs (Intel Xeon).", "r²SCAN single point with band energies (8 atoms, 80 k-points, bands at 17 k-points): 7 s on 4 vCPUs (AMD EPYC).", "r²SCAN+SOC single point with band energies (8 atoms, 60 k-points, with a search for the band edges over many further k-points): 14 s on 16 vCPUs (AMD EPYC).", "Together these used 8.1 vCPU-minutes."]}}